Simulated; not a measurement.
{"formula": "Ca2Pt2P", "space_group": "C2/c", "property": "electric field gradients and quadrupole couplings", "method": {"name": "r²SCAN", "program": "dft", "known_error": "In our tests on 74 crystals, 83 quadrupole couplings of various elements lay typically 10% from the measured ones, and within 25% four times in five, though small ones can be far off."}, "notes": ["The gradients are for atoms at rest. Vzz is the tensor's principal value of largest size. A coupling is the size of eQVzz/h, for the isotope's tabulated quadrupole moment Q (Stone, IAEA, INDC(NDS)-0833, 2021).", "Spin–orbit coupling is left out, which can move the gradients at and beside Pt. In our tests it moved some heavy elements' by next to nothing, and Bi's in Bi₂Se₃ by over half."], "caution": "Some of these results are doubtful; see the notes after them.", "values": {"sites": {"Ca": {"Vzz_1e21_V_per_m2": -3.17, "asymmetry": 0.89, "Vzz_axis": "at 29° to its shortest bond (to Pt)", "isotope": "43Ca", "quadrupole_coupling_size_MHz": 3.13, "highest_NQR_line_MHz": 0.614}, "Pt": {"Vzz_1e21_V_per_m2": null}, "P": {"Vzz_1e21_V_per_m2": 3.52, "asymmetry": 0.76}}}, "structure": {"cell": {"a": 9.534, "b": 5.468, "c": 7.863, "beta": 102.98}, "sites": [["Ca", "8f", 0.1518, 0.1214, 0.1585], ["Pt", "8f", 0.1256, 0.3832, 0.4869], ["P", "4e", 0, 0.6371, 0.25]], "relaxed_in": "r²SCAN", "starting_structure": "a calculated one from the Alexandria database"}, "ground_state": {"method": "r²SCAN", "program": "dft", "energy_above_hull_meV_per_atom": 104, "magnetic_order": "none"}, "notes_on_the_results": {"notes": ["In 10²¹ V/m², Vzz comes out as +42.1 (asymmetry 0.65) at Pt. That isn't given as a value, since it's what is left of large parts that cancel, on which our codes have disagreed.", "At P, a coarser mesh of k-points may change the gradient by up to a quarter, or by 0.04 × 10²¹ V/m² where it is small.", "Where the asymmetry is near 1, Vzz's sign and axis say little."]}, "run_times": {"this_property": ["r²SCAN single point with electric field gradients, 2 runs (10 atoms): 14 s (1,008 k-points) and 25 s (2,025 k-points) on 16 vCPUs (AMD EPYC)."]}}